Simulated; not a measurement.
{"subject": "Segregation of Al to the coincidence interface of Ir(111) with Ta-terminated WC-type TaN(0001)", "series": ["Guests at the coincidence interface of Ir(111) with Ta-terminated WC-type TaN(0001), in which the guest changes", "Al at the interfaces of Ir (fcc), in which the other material or the faces that meet changes"], "method": "Plane-wave PAW r²SCAN, at a cutoff of 570 eV, with no spin–orbit coupling, zero-point energy or entropy. The periodic cell has 187 sites and one guest for every 1.02 nm² of the interface, 10.9 Å from its images. Its size is fixed, and its second interface, whose atoms are held, is 13.4 Å away across the Ir. The learned potential PET-MAD proposed forms at the interface from 27 starts. r²SCAN relaxed 7 of those forms, mostly the likeliest to be lowest. The perfect crystal, in a cell of 108 sites, was searched likewise. The starts had the guest both on sites and in holes, and an atom that it replaces goes to the perfect crystal. A guest beside a vacancy wasn't tried, and a large one may lie lower there. Nor was it tried on the sites of the TaN or inside that, where it may lie lower. Relaxations ran to 0.015 eV/Å, looser than the program's default, on 4 k-points with a Gaussian smearing of 0.25 eV. Each energy is a single point on 25 k-points, at a smearing of 0.15 eV, with a search for lower electronic states, extrapolated to no smearing. In those the program solves a few k-points and interpolates to the rest, which isn't its default, and the search's trials take a coarser mesh. The other cells' meshes are about as dense. The other methods are such single points on r²SCAN's lowest structures, scaled to their own volume of Ir: PBEsol (480 eV, lengths × 0.9959) and RPBE (480 eV, lengths × 1.011). Neighbours are an element's atoms up to 1.25 times as far as its nearest. A segregation energy is a form's energy less that of the guest's lowest form in the perfect crystal, so a negative one means that the interface binds it. Whether the guest would dissolve or precipitate isn't tested.", "known_errors": "In our tests on 6 cases at interfaces, twice the area moved the lowest segregation energy by 0.04 eV on average (8% of the mean size, and at most 0.11 eV), and the change in the work of separation by 0.07 eV on average (8% of the mean size, and at most 0.18 eV). Harder searches on other potentials found a form over 0.05 eV lower, in the bulk or at the interface, in none of 20 random cases, and on the faces in 4 of 20. None of those tests had a compound wire or SiO2. ", "lab_check": "Too few measurements could be compared to pass or fail our segregation energies at interfaces. Against the only one, a loosely measured enthalpy at Al's interface with Al₂O₃, r²SCAN bound the guest too weakly, by 57% of the measured size.", "clean_interface": {"method": "r²SCAN", "surface_cells_of_wire_and_partner": [16, 13], "angle_between_their_shortest_lattice_vectors_deg": 13.9, "wire_strain_percent": 0, "partner_principal_strains_percent": [2.7, 2.7], "wire_thickness_A": 13.4, "partner_thickness_A": 10.9, "wire_atoms_in_a_full_layer": 16, "wire_atoms_added_at_the_interface": 0, "wires_outer_layers": [{"atoms": 16, "spacing_from_the_partners_first_layer_A": 2.27}], "pairs_across_the_interface": {"Ir-N": {"shortest_A": 3.61}, "Ir-Ta": {"shortest_A": 2.5, "within_3.73_A": {"pairs_per_nm2": 52.7, "mean_A": 3.01}}}, "work_of_separation_J_m2": 6.1, "work_of_parting_one_layer_within_the_wire_J_m2": 3.76, "found_by": "learned potentials' searches over translations and the number of the wire's atoms, with the lowest forms relaxed in r²SCAN. The orientation and termination were chosen, and the interface was kept sharp."}, "in_the_perfect_crystal": [{"form": "in place of Ir", "r²SCAN": {"site_without_the_guest": {"neighbours": "12 Ir at a mean 2.72 Å", "Voronoi_volume_A3": 14.2}, "guest_to_neighbours_A": {"Ir": [2.71, 2.71, 2.71, 2.71, 2.71, 2.71, 2.71, 2.71, 2.71, 2.71, 2.71, 2.71]}, "guest_Voronoi_volume_A3": 14.1, "largest_move_of_the_host_A": 0.01, "guest_Bader_charge_e": 2.32}}], "at_the_interface": [{"form": "in place of Ir, 3.4 Å from the plane", "such_places_per_nm2": 2.93, "r²SCAN": {"site_without_the_guest": {"neighbours": "12 Ir at a mean 2.73 Å", "Voronoi_volume_A3": 14.4}, "guest_to_neighbours_A": {"Ir": [2.66, 2.67, 2.68, 2.71, 2.71, 2.72, 2.74, 2.74, 2.77, 2.78, 2.79, 2.87]}, "guest_Voronoi_volume_A3": 14.5, "largest_move_of_the_host_A": 0.06, "guest_Bader_charge_e": 2.27, "segregation_energy_eV": -0.07}}, {"form": "in place of Ir, 3.4 Å from the plane", "such_places_per_nm2": 0.98, "r²SCAN": {"site_without_the_guest": {"neighbours": "12 Ir at a mean 2.73 Å", "Voronoi_volume_A3": 14.3}, "guest_to_neighbours_A": {"Ir": [2.7, 2.7, 2.7, 2.71, 2.71, 2.71, 2.75, 2.75, 2.75, 2.75, 2.75, 2.75]}, "guest_Voronoi_volume_A3": 14.3, "largest_move_of_the_host_A": 0.03, "guest_Bader_charge_e": 2.28, "segregation_energy_eV": -0.03}}, {"form": "in place of Ir, 3.4 Å from the plane", "such_places_per_nm2": 2.93, "r²SCAN": {"site_without_the_guest": {"neighbours": "12 Ir at a mean 2.74 Å", "Voronoi_volume_A3": 14.6}, "guest_to_neighbours_A": {"Ir": [2.69, 2.71, 2.71, 2.72, 2.72, 2.72, 2.76, 2.78, 2.79, 2.79, 2.79, 2.81]}, "guest_Voronoi_volume_A3": 14.7, "largest_move_of_the_host_A": 0.08, "guest_Bader_charge_e": 2.24, "segregation_energy_eV": 0.03}}, {"form": "in place of Ir, 3.4 Å from the plane", "such_places_per_nm2": 2.93, "r²SCAN": {"site_without_the_guest": {"neighbours": "12 Ir at a mean 2.73 Å", "Voronoi_volume_A3": 14.4}, "guest_to_neighbours_A": {"Ir": [2.68, 2.7, 2.71, 2.71, 2.71, 2.72, 2.72, 2.75, 2.75, 2.76, 2.77, 2.81]}, "guest_Voronoi_volume_A3": 14.4, "largest_move_of_the_host_A": 0.07, "guest_Bader_charge_e": 2.27, "segregation_energy_eV": 0.05}}, {"form": "in place of Ir, 3.5 Å from the plane (the tightest site)", "such_places_per_nm2": 2.93, "r²SCAN": {"site_without_the_guest": {"neighbours": "12 Ir at a mean 2.71 Å", "Voronoi_volume_A3": 14.1}, "guest_to_neighbours_A": {"Ir": [2.61, 2.63, 2.68, 2.69, 2.7, 2.7, 2.7, 2.72, 2.76, 2.77, 2.78, 2.78]}, "guest_Voronoi_volume_A3": 14.1, "largest_move_of_the_host_A": 0.06, "guest_Bader_charge_e": 2.29, "segregation_energy_eV": 0.05}}, {"form": "in place of Ir, 3.4 Å from the plane", "such_places_per_nm2": 2.93, "r²SCAN": {"site_without_the_guest": {"neighbours": "12 Ir at a mean 2.72 Å", "Voronoi_volume_A3": 14.3}, "guest_to_neighbours_A": {"Ir": [2.61, 2.67, 2.69, 2.7, 2.71, 2.71, 2.71, 2.72, 2.77, 2.77, 2.81, 2.9]}, "guest_Voronoi_volume_A3": 14.3, "largest_move_of_the_host_A": 0.11, "guest_Bader_charge_e": 2.27, "segregation_energy_eV": 0.06}}, {"form": "in place of Ir, 1.2 Å from the plane (the roomiest site)", "such_places_per_nm2": 2.93, "r²SCAN": {"site_without_the_guest": {"neighbours": "2 Ta at a mean 2.80 Å and 9 Ir at a mean 2.74 Å", "Voronoi_volume_A3": 15.0}, "guest_to_neighbours_A": {"Ir": [2.51, 2.51, 2.58, 2.66, 2.68, 2.69, 2.7, 2.84, 3.0], "Ta": [2.74, 3.23, 3.25]}, "guest_Voronoi_volume_A3": 14.6, "largest_move_of_the_host_A": 0.34, "guest_Bader_charge_e": 2.1, "segregation_energy_eV": 0.61}}], "lowest_form": {"segregation_energy_eV": {"r²SCAN": -0.07, "PBEsol": -0.09, "RPBE": -0.08}, "agreement": "The methods agree on the sign. In r²SCAN, PBEsol and RPBE the interface binds the guest. They span 0.02 eV, or 22% of the largest."}, "cohesion": {"method": "The cell is parted between its two materials by 13 Å of vacuum, with a dipole correction, and relaxed. The change in the work of separation is the guest's energy on the faces less that in its lowest form at the interface (Rice and Wang's measure), so a positive one strengthens it and a negative one embrittles it. This is ideal brittle parting, with no plasticity, and it matters only as far as the guest gathers there. r²SCAN relaxed 4 of the potential's forms on the faces. The two materials stay joined at the cell's second interface.", "lab_check": "This sort missed its lab check, of the sign of a guest's effect on adhesion. With the guest in the lowest form that counted on either face, r²SCAN (in some cases r²SCAN+rVV10) had the right sign in 12 of 13 cases where it lowers a measured adhesion, and in 6 of 11 where it raises one (3 of 11 before we found values on oxides' faces unsound, and stopped counting them). With the guest kept on the wire's face those were 9 of 13 and 9 of 11. Most of the measurements are loose, and a bare face can be far more reactive than a real one.", "doubts": ["Some of these results are doubtful; see the notes after them."], "with_the_guest_on_the_face_of_the_wire": {"form": "in place of Ir, in the outermost plane of the face of Ir", "r²SCAN": {"site_without_the_guest": {"neighbours": "9 Ir at a mean 2.71 Å"}, "guest_to_neighbours_A": {"Ir": [2.74, 2.74, 2.74, 2.75, 2.75, 2.75, 2.75, 2.75, 2.75]}, "largest_move_of_the_host_A": 0.04, "guest_Bader_charge_e": 1.97, "change_in_work_function_eV": -0.07, "segregation_energy_eV": -0.5}, "change_in_work_of_separation_eV_per_guest": {"r²SCAN": -0.44, "PBEsol": -0.49, "RPBE": -0.34}}, "with_the_guest_on_the_face_of_the_other_material": {"form": "added, 2.0 Å beyond the outermost plane of the face of TaN", "r²SCAN": {"guest_to_neighbours_A": {"Ta": [2.69, 2.69, 2.69]}, "largest_move_of_the_host_A": 0.07, "guest_Bader_charge_e": -0.2, "change_in_work_function_eV": -0.3}}, "notes_on_the_results": {"doubts": ["In r²SCAN, on the faces, the cell without the guest is magnetic, which may be an artefact.", "The clean Ir parts more easily within itself, so this isn't where the joint would break, and its own atoms may also gain by staying on the other face."]}}, "structure": {"about": "The lowest form at the interface, relaxed in r²SCAN, in Å, from the guest outwards. The interface is normal to z.", "cell": [[10.875, 0.0, 0.0], [-5.437, 9.418, 0.0], [-5.437, 3.139, 24.319]], "atoms": "Al 0.00 0.00 0.00; Ir -1.29 2.32 0.01; Ir 1.33 -0.67 2.22; Ir -1.31 0.77 -2.22; Ir 1.38 -2.33 -0.02; Ir -2.71 -0.07 -0.02; Ir -1.32 -2.38 -0.03; Ir 2.73 0.02 -0.09; Ir 0.05 -1.58 -2.24; Ir 1.39 0.78 -2.26; Ir 1.43 2.38 -0.04; Ir -1.37 -0.85 2.28; Ir 0.15 1.68 2.32; Ir -2.60 1.48 2.27; Ir 0.04 3.11 -2.22; Ir -2.67 -1.60 -2.23; Ir 0.05 -3.10 2.26; Ir 2.82 1.62 2.09; Ir 2.76 -1.59 -2.25; Ta -0.52 0.49 4.51; Ir 4.00 -0.79 2.11; Ir -3.99 2.29 -0.03; Ir -2.66 3.11 -2.22; Ir -4.02 0.76 -2.26; Ir -1.30 -0.80 -4.43; Ir -4.03 -2.41 -0.04; Ir 0.04 4.69 0.01; Ir 0.07 -4.71 -0.04; Ir 4.07 -2.38 -0.03; Ir 0.05 1.54 -4.46; Ir -1.29 -3.95 -2.24; Ir -2.63 -3.19 2.28; Ir 2.78 3.11 -2.26; Ir 1.42 -3.94 -2.23; Ir 2.67 -3.19 2.29; Ir 1.42 -0.82 -4.46; Ir -1.31 3.91 2.40; Ir 4.12 0.76 -2.28; Ir -4.13 -0.90 2.23; Ir 1.42 4.00 2.28; Ta 1.73 -1.72 4.49; Ta 2.37 1.15 4.50; Ta -1.31 -2.38 4.50; Ir -2.68 4.68 0.01; Ir -2.67 1.57 -4.47; Ir 5.47 -0.08 -0.08; Ir 0.06 -3.18 -4.45; Ir 2.77 1.54 -4.49; Ta -3.37 -0.10 4.50; Ta 0.31 3.35 4.54; Ta -2.59 2.78 4.54; Ir -3.98 3.76 2.29; Ir -5.37 1.45 2.09; Ir -4.02 -0.79 -4.45; N -0.04 -1.19 5.95; Ir -2.68 -3.17 -4.43; Ir -1.31 3.90 -4.47; Ir 1.39 3.89 -4.46; Ir 4.12 -3.96 -2.22; Ir 5.48 -1.62 -2.26; Ir 4.14 -0.81 -4.47; Ir 2.79 -3.18 -4.46; N 0.77 1.70 5.99; N -2.13 1.03 5.99; Ta 4.68 -0.97 4.51; Ir -5.36 3.12 -2.25; Ir 5.34 -3.14 2.29; N 2.91 -0.48 5.96; Ir 0.09 -0.07 -6.65; N -2.97 -1.88 5.95; Ta -4.19 -3.15 4.50; Ta 3.81 -3.84 4.54; Ir -6.70 2.34 -0.09; Ir -1.31 -2.38 -6.59; Ir -2.65 0.03 -6.65; Ir -4.02 3.90 -4.46; N 2.07 -3.36 5.99; Ir -5.39 1.56 -4.47; Ir -1.28 2.33 -6.70; Ir 1.41 2.30 -6.69; Ir 1.45 -2.42 -6.65; Ir 2.80 -0.05 -6.69; N -1.30 3.90 6.01; Ta -0.46 0.51 7.38; Ta -5.51 2.11 4.50; N 1.60 4.61 5.99; Ta 1.63 -1.66 7.37; Ir 5.49 -3.17 -4.46; N -5.05 0.32 5.95; Ta -1.30 -2.38 7.37; Ta 2.46 1.23 7.37; Ir -6.63 3.87 2.22; N -4.23 3.21 5.99; Ta -3.39 -0.19 7.38; Ta -4.63 4.94 4.50; Ta 0.37 3.41 7.39; Ir -4.05 2.34 -6.68; Ir 0.00 -4.74 -6.65; Ir 4.10 2.32 -6.68; Ir 6.84 -3.97 -2.23; Ir 4.16 -2.36 -6.69; N 5.00 -2.63 5.99; Ta -2.56 2.70 7.39; Ir 5.50 0.01 -6.69; Ir 2.76 -4.75 -6.70; Ta 4.57 -0.92 7.38; N -0.04 -1.18 8.81; Ir 0.07 -1.71 -8.79; Ir -6.77 3.89 -4.46; N 0.79 1.71 8.81; Ir -1.19 0.76 -8.93; Ta -4.23 -3.10 7.38; N -2.14 1.00 8.81; Ir 1.44 0.59 -9.01; N 2.89 -0.45 8.81; Ir -2.58 -1.52 -8.79; Ir -8.06 4.69 -0.02; Ta -5.49 1.98 7.37; Ta -1.71 5.59 7.39; N -2.97 -1.89 8.81; Ir 0.02 3.15 -8.98; Ir 2.86 -1.70 -8.98; N 2.04 -3.34 8.81; N -7.19 2.45 5.95; Ir -1.41 -3.91 -8.79; N -1.30 3.90 8.81; Ta -7.67 4.11 4.50; Ir 6.86 -2.33 -6.66; Ir 5.48 -4.71 -6.70; Ir 2.64 3.09 -8.98; Ir -2.62 3.13 -8.98; Ir -3.98 0.88 -8.98; Ir 1.36 -4.05 -8.93; Ir 4.13 0.76 -9.06; Ta -4.66 4.87 7.38; N -5.07 0.29 8.81; N -6.34 5.35 5.95; Ta -0.47 0.51 10.24; N -4.25 3.18 8.81; N 4.98 -2.61 8.81; Ta 1.63 -1.66 10.25; Ta -1.30 -2.38 10.25; Ta 2.46 1.23 10.25; Ir 4.12 -3.99 -8.98; Ir 5.63 -1.49 -9.01; Ta 0.37 3.41 10.24; Ta -3.39 -0.19 10.25; Ta -2.56 2.70 10.24; Ir -5.55 3.18 -9.01; Ta -0.08 -1.03 -11.20; Ta -7.59 4.14 7.38; Ta 0.81 1.79 -11.20; Ta -2.25 0.96 -11.20; Ta -4.23 -3.10 10.24; Ir 8.15 -4.74 -6.65; Ta 2.86 -0.36 -11.23; N -7.17 2.45 8.81; N -0.04 -1.18 11.67; N 0.76 1.71 11.64; Ta -1.71 5.59 10.24; Ta -5.50 1.98 10.25; Ta 2.06 -3.23 -11.20; Ir 6.79 -3.85 -8.93; N -2.14 1.03 11.63; Ta -0.75 -4.12 -11.20; N 2.91 -0.48 11.68; Ta -6.31 -0.92 10.25; N -6.33 5.35 8.81; Ta 3.80 2.42 -11.23; N -2.97 -1.88 11.67; Ta -4.66 4.87 10.24; N -1.31 3.90 11.62; Ta -4.19 3.12 -11.20; Ta 4.90 -2.63 -11.20; Ta 5.74 0.22 -11.23; N -5.06 0.32 11.68; N -4.24 3.21 11.64; N 5.00 -2.63 11.64; Ta 4.13 -5.52 -11.21; Ta -7.59 4.14 10.25; N -3.37 6.05 11.63; N -9.25 4.63 8.81; Ta 7.79 -1.99 -11.20; N -7.20 2.44 11.68; Ta 7.15 -4.87 -11.20; N -6.34 5.35 11.67; N -9.28 4.61 11.63"}, "run_times": ["relaxations with the learned potential PET-MAD, which propose the guest's sites, 3 runs (108 to 187 atoms): 101 to 256 s each on 16 vCPUs (AMD EPYC, Intel Xeon).", "r²SCAN relaxation, 3 runs (108 to 109 atoms): 135 to 451 s each on 8 vCPUs (AMD EPYC).", "r²SCAN single point, with a search for lower electronic states, in the DFT code, 2 runs (108 atoms): 302 to 491 s each on 16 vCPUs (AMD EPYC).", "PBEsol stresses of the perfect crystal, for its lattice, in the DFT code (1 atoms): 5 s on 16 vCPUs (AMD EPYC).", "PBEsol single point, with a search for lower electronic states, in the DFT code (108 atoms): 104 s on 16 vCPUs (AMD EPYC).", "PBEsol single point, with a search for lower electronic states, in the DFT code, 3 runs (108 to 187 atoms): 21 to 55 s each on one H200.", "RPBE stresses of the perfect crystal, for its lattice, in the DFT code (1 atoms): 5 s on 16 vCPUs (AMD EPYC).", "RPBE single point, with a search for lower electronic states, in the DFT code (108 atoms): 145 s on 16 vCPUs (Intel Xeon).", "RPBE single point, with a search for lower electronic states, in the DFT code, 3 runs (108 to 187 atoms): 22 to 76 s each on one H200.", "r²SCAN relaxation, 9 runs (187 atoms): 408 to 1,098 s each on 16 vCPUs (AMD EPYC, AMD EPYC 9755, Intel Xeon, Intel Xeon 6975P-C, Intel Xeon Platinum 8375C, Intel Xeon Platinum 8488C).", "r²SCAN single point, with a search for lower electronic states, in the DFT code, 8 runs (187 atoms): 1,040 to 3,825 s each on 32 vCPUs (AMD EPYC, Intel Xeon).", "PBEsol single point, with a search for lower electronic states, in the DFT code, 4 runs (187 to 188 atoms): 46 to 74 s each on one H100.", "RPBE single point, with a search for lower electronic states, in the DFT code, 4 runs (187 to 188 atoms): 56 to 97 s each on one H100.", "r²SCAN relaxation (187 atoms): 54 s on one H200.", "r²SCAN relaxation, 5 runs (187 to 188 atoms): 55 to 89 s each on one H100.", "r²SCAN single point, with a search for lower electronic states, in the DFT code (187 atoms): 296 s on one H200.", "r²SCAN single point, with a search for lower electronic states, in the DFT code, 3 runs (187 to 188 atoms): 204 to 365 s each on one H100."]}